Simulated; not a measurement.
{"formula": "Sc2MgIr4Al", "space_group": "P4/mmm", "property": "optical response and colour of a metal", "method": {"name": "r²SCAN", "program": "dft", "known_error": "In our tests on 21 metals, its reflectance near 633 nm missed the measured one by 4 percentage points in the median, but by 19 to 28 in copper, TiN and AuAl₂, and in an earlier test by 38 in VN."}, "notes": ["The spectrum is that of independent particles, without local fields or spin–orbit coupling. The free electrons' damping isn't calculated, but taken as 0.1 eV. The transitions between bands are smeared by 0.1 eV, and their lifetimes, which would smooth peaks and dips, are left out.", "A reflectance is a flat surface's at normal incidence, and the colour is that of its mirror reflection in daylight. They and ε are means over polarisations. The film is free-standing and has that mean ε, and the sunlight is AM1.5G. The sphere is far smaller than the wavelength, and a value for a range is a mean over photon energy.", "The lowest plasmon is taken as the first energy at which ε₁ rises through zero with an ε₂ under 2, or under 5 if that zero is sharp. The strongest peak of energy loss can lie far higher. Over 8 eV ε₁ often grazes zero, so the plasmon can be many eV wide, and another zero could have counted. Its energy hasn't been tested against measurement."], "values": {"unscreened_plasma_energy_of_free_electrons_eV": 5.57, "polarisation_of_plasmon_and_onset": "none, as they are those of the mean ε", "lowest_plasmon_eV": 16.9, "interband_onset_eV": null, "reflectance_percent": {"450 nm": 41, "550 nm": 59, "633 nm": 62, "650 nm": 62}, "permittivity_at_633_nm": {"ε1": -7.2, "ε2": 22}, "interband_ε2": {"0.5 eV": 11, "0.75 eV": 7.4, "1 eV": 14, "1.25 eV": 27, "1.5 eV": 33, "2 eV": 20, "3 eV": 11, "5 eV": 16}, "plasmonic_quality_−ε1/ε2_at_633_nm": 0.33, "colour_CIELAB": {"L*": 80, "a*": 1, "b*": 17, "C*": 17}, "sunlight_absorbed_by_an_opaque_piece_percent": 42, "daylight_through_a_10_nm_film_percent": 30, "width_of_hyperbolic_range_eV": 0.0, "absorption_of_a_small_sphere_in_water_um2_per_um3": {"400 to 700 nm": 19, "700 to 1350 nm": 5.0}, "mean_interband_ε2_from_800_to_2500_nm": 18}, "structure": {"cell": {"a": 4.417, "c": 6.27}, "sites": [["Sc", "1a", 0, 0, 0], ["Sc", "1d", 0.5, 0.5, 0.5], ["Mg", "1b", 0, 0, 0.5], ["Ir", "4i", 0, 0.5, 0.243], ["Al", "1c", 0.5, 0.5, 0]], "relaxed_in": "r²SCAN", "starting_structure": "a calculated one from the Open Quantum Materials Database"}, "ground_state": {"method": "r²SCAN", "program": "dft", "energy_above_hull_meV_per_atom": 23, "magnetic_order": "none"}, "notes_on_the_results": {"notes": ["The mean ε₁ first rises through zero at 1.02 eV, but with an ε₂ of 17 that is too damped to count as a plasmon. The lowest zero that is sharp, or has little loss, is the plasmon at 16.90 eV.", "Up to 8 eV, the mean ε₂ of the transitions between bands has local peaks of 34 at 1.4 eV, 11 at 2.9 eV and 19 at 4.8 eV. It is already over 1 at 0.3 eV, the lowest energy that is looked at, so no onset is given. A clear window, in which it stays under 1 just above the plasmon, is looked for only where the plasmon lies under 5 eV.", "At 633 nm, depending on the polarisation, it reflects 61% across c and 64% along c, a contrast of 3 points.", "Between 0.5 and 5 eV, a small sphere of it in water absorbs with its most prominent peak at 2.47 eV, where its cross-section for each volume is 28 μm² per μm³ and ε is −0.73 + 7.5i for the polarisation that absorbs most. The sphere's plasmon needs ε₁ near −3.5 and a small ε₂.", "From 2.50 eV to 2.59 eV, ε₁ is negative for one polarisation and positive for another, and that is the widest of several such stretches. But to count as hyperbolic it has to be larger in size than ε₂ in both, and no such range is 0.05 eV wide. Within that stretch it comes nearest at 2.52 eV, where ε is −1.5 + 9.7i across c and 1.0 + 7.4i along c."]}, "run_times": {"this_property": ["r²SCAN single point with independent-particle optics (8 atoms, 490 k-points, 245-point k-mesh for the optics, 120 bands, k·p interpolation between the k-points): 56 s on 4 vCPUs (AMD EPYC)."]}}